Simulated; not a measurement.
{"formula": "SbO2H5Cl6", "space_group": "C2/c", "property": "orbital make-up of the electronic states", "method": {"name": "r²SCAN+rVV10, with Löwdin's projections of the states", "program": "our DFT code", "known_error": "In our tests on 61 crystals, our DFT code and VASP agreed within 0.05 eV on a centre and 1 point on a share nine times in ten, but another choice of orbitals often changes a share by 10 to 60% of itself, and typically moves a centre by 0.1 eV, or by 0.3 for an early metal's d and 0.7 for a metal's p."}, "notes": ["Our DFT code projects the states on free atoms' orbitals, made orthogonal by Löwdin's method, and our own script averages over energy, so counts and shares are approximate.", "A shell's centre is the mean energy of the middle 80% of its filled states, over all its element's atoms, and its marks are the means around their 10% and 90% points. Its count includes its share of the bonds, so a formally empty shell has one too.", "What a shell has below the lowest energy that is counted, as in the 2s bands of N, O and F, is left out, so its count can be short.", "Energies are from the valence-band top, and states are counted down to −12 eV, or −17 for Sb 5s. A shell may have gaps between its marks, so its centre is a mean and needn't be a level. Weight in a distant band can pull a mark far out, and the centre too.", "The shares of the highest filled and the lowest empty state are means over any states that are degenerate with them. Those within 0.3 eV can differ, since a flatter band nearby can outweigh that state.", "The rest of the states lies in shells that aren't named, such as most elements' outer s, or in no orbital, as between the atoms.", "These states are calculated without spin–orbit coupling, which would split Sb 5p.", "The remaining notes are on the crystal's structure and ground state.", "In a crystal of molecules, the gap in r²SCAN+rVV10 was typically 35 to 45% narrower than by G₀W₀ in our tests."], "values": {"filled_shells": {"Sb 5s": {"electrons_per_atom": 1.3, "centre_eV": -10.14, "lower_mark_eV": -15.3, "upper_mark_eV": -7.7}, "Sb 5p": {"electrons_per_atom": 1.4, "centre_eV": -3.94, "lower_mark_eV": -4.1, "upper_mark_eV": -3.6}, "O 2p": {"electrons_per_atom": 4.9, "centre_eV": -5.15, "lower_mark_eV": -8.1, "upper_mark_eV": -2.0}, "H 1s": {"electrons_per_atom": 0.4, "centre_eV": -7.74, "lower_mark_eV": -8.2, "upper_mark_eV": -4.4}, "Cl 3p": {"electrons_per_atom": 5.4, "centre_eV": -1.39, "lower_mark_eV": -3.8, "upper_mark_eV": -0.3}}, "shares_within_0.3_eV_of_the_valence_band_top_percent": {"Cl 3p": 99, "O 2p": 1}, "shares_within_0.3_eV_of_the_conduction_band_bottom_percent": {"Cl 3p": 61, "Sb 5s": 34, "the rest": 4}, "shares_of_the_highest_filled_state_percent": {"Cl 3p": 99}, "shares_of_the_lowest_empty_state_percent": {"Cl 3p": 59, "Sb 5s": 36, "H 1s": 1, "the rest": 5}}, "structure": {"cell": {"a": 11.911, "b": 6.892, "c": 12.877, "beta": 114.69}, "sites": [["Sb", "4a", 0, 0, 0], ["O", "8f", 0.0922, 0.4878, 0.3381], ["H", "4e", 0, 0.4864, 0.25], ["H", "8f", 0.0827, 0.4178, 0.3999], ["H", "8f", 0.1157, 0.6209, 0.3651], ["Cl", "8f", 0.1148, 0.2913, 0.5767], ["Cl", "8f", 0.1309, 0.0663, 0.9037], ["Cl", "8f", 0.1356, 0.1792, 0.1605]], "relaxed_in": "r²SCAN+rVV10", "starting_structure": "a measured one from the Crystallography Open Database"}, "ground_state": {"method": "r²SCAN+rVV10", "program": "our DFT code", "energy_above_hull_meV_per_atom": 0, "magnetic_order": "none"}, "run_times": {"this_property": ["Our DFT code, r²SCAN+rVV10 single point with density of states (28 atoms, 5×5×5 k-mesh, 10×10×10 k-mesh for the density of states): 92 s on 16 vCPUs (AMD EPYC)."]}}